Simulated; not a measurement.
{"formula": "Sr3MnTa2O9", "space_group": "P-3m1", "property": "effective masses", "method": {"name": "r²SCAN+U without spin–orbit coupling or phonons, as the bare bands' conductivity masses, averaged over each edge's carriers at 300 K", "program": "The DFT code and BoltzTraP2 26.3.1", "known_error": "We have no test on magnets, whose masses depend strongly on the functional and the U."}, "notes": ["A carrier's mass is the harmonic mean over directions.", "The distance to the next band is the least at one k-point, among the states within 0.1 eV of the edge.", "The masses are averaged over magnetic domains.", "Spin–orbit coupling on its heavy atoms can change the masses markedly.", "The moments are held in their order, which a real crystal may have lost at 300 K. Another order, even of nearly the same energy, can halve or double a heavy mass.", "These masses can depend strongly on the U, and with the same U two codes differed by a quarter in one of our tests. Real carriers in such a crystal may hop as small polarons, which are left out.", "The remaining notes are on the crystal's structure and ground state.", "In our tests on oxides of divalent Mn or Ni, the gap in r²SCAN with a U was mostly too narrow, by up to 1.8 eV.", "r²SCAN+U can choose the wrong magnetic order, or give one to a crystal that really has none."], "structure": {"cell": {"a": 5.715, "c": 7.049}, "sites": [["Sr", "1a", 0, 0, 0], ["Sr", "2d", "1/3", "2/3", 0.338], ["Mn", "1b", 0, 0, 0.5], ["Ta", "2d", "1/3", "2/3", 0.8259], ["O", "3e", 0.5, 0, 0], ["O", "6i", 0.1717, 0.8283, 0.6779]], "relaxed_in": "r²SCAN+U (U = 1.7 eV on Mn)", "starting_structure": "a calculated one, made by putting other elements into a structure from the Materials Project or the Crystallography Open Database and relaxing it with the learned potential PET-OMat"}, "values": {"electron_mass_mₑ": 0.97, "electron_masses_by_direction_mₑ": {"in the ab plane": 0.83, "along c": 1.5}, "electron_density_of_states_mass_mₑ": 0.93, "effective_density_of_conduction_states_at_300_K_per_cm3": 2.2e+19, "distance_to_the_next_conduction_band_of_its_spin_eV": 0.11, "hole_mass_mₑ": 2.6, "hole_masses_by_direction_mₑ": {"in the ab plane": 2.5, "along c": 2.7}, "hole_density_of_states_mass_mₑ": 7.3, "effective_density_of_valence_states_at_300_K_per_cm3": 5e+20, "distance_to_the_next_valence_band_of_its_spin_eV": 0.0}, "ground_state": {"method": "r²SCAN+U", "program": "dft", "energy_above_hull_meV_per_atom": 0, "magnetic_order": "antiferromagnetic"}, "notes_on_the_results": {"notes": ["The magnetic cell is twice as large as the crystal's primitive cell. That folds the bands, so the next band can be the same one, brought from another wavevector."]}, "run_times": {"this_property": ["r²SCAN+U single point with band energies, 5 runs (30 atoms, 144 k-points, spin-polarised): from 40 s (bands at 39 k-points) to 5.4 min (bands at 276 k-points) on 16 vCPUs (AMD EPYC), summing to 13 min.", "BoltzTraP2, band interpolation and Boltzmann transport (30 atoms, 10 bands, 537 irreducible k-points): 5 s on 4 vCPUs (Intel Xeon).", "Together these used 3.6 vCPU-hours."]}}